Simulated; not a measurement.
{"formula": "Rb2AgCmBr6", "space_group": "Fm-3m", "property": "band gap", "method": {"name": "HSE06, without phonons or spin–orbit coupling, but for the values that name the coupling", "program": "dft", "known_error": "We have no test on such magnets, and in our tests on four magnetic dioxides of actinides HSE06 missed the measured gap by 0.3 eV on average."}, "notes": ["Whether the gap is direct is judged in the zone of the magnetic cell, which is twice as large as the crystal's primitive cell and folds its bands.", "That is with the moments along c, and is only an estimate, since a magnet's band edges may be other states in the two methods.", "The remaining notes are on the crystal's structure and ground state.", "Nearly all the compounds of Cm from which the hull is built are copies of like elements' compounds, so a missing competing phase is likelier than usual.", "r²SCAN+rVV10 can choose the wrong magnetic order, or give one to a crystal that really has none."], "caution": "The crystal's structure or ground state is in some doubt; see the notes after the results.", "values": {"band_gap_eV": 4.04, "gap_type": "indirect", "least_direct_gap_eV": 4.69, "band_gap_with_spin_orbit_eV": 3.82}, "structure": {"cell": {"a": 11.208}, "sites": [["Rb", "8c", 0.25, 0.25, 0.25], ["Ag", "4a", 0, 0, 0], ["Cm", "4b", 0.5, 0.5, 0.5], ["Br", "24e", 0.2486, 0, 0]], "relaxed_in": "r²SCAN+rVV10", "starting_structure": "a guess, made by putting other elements into another crystal's structure, with its cell estimated from like compounds, by learned potentials and a fit to DFT's volumes"}, "ground_state": {"method": "r²SCAN+rVV10", "program": "dft", "energy_above_hull_meV_per_atom": 60, "band_gap_eV": 2.85, "band_gap_with_spin_orbit_eV": 2.63, "magnetic_order": "antiferromagnetic", "kind_of_order_is_decided_in_this_method": false}, "notes_on_the_results": {"notes": ["The gap with spin–orbit coupling is HSE06's, less the 0.22 eV that the coupling takes from the gap in r²SCAN+rVV10 on this structure.", "The remaining notes are on the crystal's structure and ground state.", "The magnetic order is undecided, since the lowest states are too close to rank with confidence. The spins lie 7.9 Å or more apart and hardly couple, so they would be paramagnetic at all but the lowest temperatures."]}, "run_times": {"this_property": ["HSE06 single point with band energies (20 atoms, 18 k-points, bands at 4 k-points, spin-polarised): 6.8 min on 32 vCPUs (Intel Xeon)."]}}